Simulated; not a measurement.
{"film": "amorphous In–Ga–Zn oxide (In:Ga:Zn = 2:1:1)", "defect": "one added H", "method": "Plane-wave PAW DFT in VASP 6.6.1, with the potentials In_d, Ga_d_GW, Zn, O and H, at 450 eV, in a periodic amorphous cell of about 72 metal atoms, made self-consistent at the one k-point (¼, ¼, ¼). Each run begins with a rough one in PBEsol, which in a charged cell gives a BRMIX warning, as it starts from neutral atoms. Every run is a single point at a structure that r²SCAN relaxed in our DFT code, in a cell that a learned potential had quenched. A defect's structure is a minimum from a search about one site. It needn't be the lowest there, nor its charge the stable one. The cell has one defect for about 100 O, and a uniform background cancels any charge. Its O are matched to the perfect film's by the least movement, which also names any vacant site, and a distance from the defect is from the nearest of that site and its H. r²SCAN and LAK are meta-GGAs, and HSE06 is a screened hybrid. A quadrupole coupling, as NMR sees it, is C_Q = eQV_zz/h, where V_zz is the largest principal value in size of the electric field gradient at the nucleus, with the atoms at rest and no spin. η is that tensor's asymmetry, from 0 to 1, and near 1 the sign of C_Q means little. Q is 2.85783 for ²H, −25.58 for ¹⁷O, 772 for ¹¹⁵In, 107 for ⁷¹Ga and 122 for ⁶⁷Zn, in mb (Pyykkö, Mol. Phys. 116, 1328, 2018), the last good to 8%. The cores are frozen, so their polarisation is left out. The atoms described are any H, any hydroxyl's O, the nearest metal to any H on metal and, where electrons are trapped, the nearby metal or pair of metals whose spheres gain most s electrons in r²SCAN. Beside an H, those must also match the metals that hold the electrons in our DFT code. If that leaves no O or no metal, the most changed one is added, which is that within 4 Å whose 1s level the defect moves most, up or down. In, Ga and Zn count as bonded to O within 2.65, 2.35 and 2.5 Å, and to H within 2.45, 2.2 and 2.25, and H to O within 1.3.", "film's_making": "The film is modelled by 8 cubic, periodic and stoichiometric cells of 171 atoms, with no surface and no hydrogen of their own. A learned potential cooled each from a melt, at 10 K/ps from 1,900 to 700 K, at no pressure. r²SCAN relaxed the cells to zero pressure, though a cube keeps a shear stress of about 1 GPa, and aged them: it put a vacancy (neutral, and +2) or a proton at each O, or a hydride beside each metal atom, relaxed, undid that and relaxed again, and kept any form that was over 0.04 eV lower with no O–O or metal–metal bond. A wider search can still find lower ones. A sputtered or ALD film isn't made so, and its structure may differ.", "known_errors": "Against PySCF's r²SCAN with all electrons in 11 small molecules, the gradients at In, Ga and Zn were on average 10 to 12% too small with the usual potentials, and 2 to 4% with semicore ones, which free the next s and p shells. With either they were about 4% too small at O, and 3% too large at H. In four cells of amorphous InGaZnO₄, semicore potentials raised In's by 10%, Ga's by 9% and Zn's by 4%. No value here is corrected for that. In five defects' cells with the usual potentials, a cutoff of 600 eV or four k-points moved an element's in r²SCAN by under 1% on average. No larger cell was tried, and no second code has repeated a film.", "lab_check": "Against seven measured couplings of Zn, Ga and O in crystalline oxides and hydroxides, r²SCAN's median miss was 20%, which misses our bar of 15%, LAK's 20% and HSE06's 18%. r²SCAN's were 20 to 26% too small at three Ga, 43% at the one Zn, and up to 17% too large at three O. With semicore potentials, which we tried afterwards, its median miss was 18%. We found none at In or H, or in a film.", "series": "Quadrupole couplings: added H atoms in amorphous In–Ga–Zn oxide (In:Ga:Zn = 2:1:1)", "cell": {"name": "cell 5, site 170", "atoms_with_no_defect": "In36 Ga18 Zn18 O99", "side_Å": 13.19, "film's_density_g/cm³": 6.1}, "charge": "+1", "hydrogen_is": "a hydroxyl", "atoms_within_4_Å_of_the_defect_or_described_below,_by_their_numbers_in_this_cell,_xyz_in_Å": "H 171: 0.00 0.00 0.00; O 143: 0.58 -0.74 0.30; O 170: -0.42 1.81 -0.29; Ga 52: 1.51 0.11 1.83; O 122: -0.02 0.96 2.42; In 20: 1.54 -1.26 -1.76; In 7: -0.76 -2.65 0.16; O 128: -2.40 -1.37 0.48; O 104: -0.36 -2.17 -1.82; O 87: 2.34 1.48 0.84; Ga 53: 1.16 2.67 0.07; O 140: 1.78 0.75 -2.21; Zn 59: -1.12 2.28 1.50; O 123: -1.15 0.95 -3.00; In 15: -1.85 2.44 -1.64; O 136: 2.39 -1.54 2.17; Ga 38: -3.58 -0.27 -0.39; O 151: -3.34 1.54 -0.42; O 145: 3.42 -1.48 -0.81; Ga 40: 0.60 0.97 -3.65; O 155: 1.00 -3.66 0.85", "nuclei": [{"nucleus": "²H of atom 171", "is": "a hydroxyl's H", "neighbours_(and_how_many_O_each_metal_has)": "nearest O at 0.986 and 1.89 Å; its O has Ga at 1.98 Å (5 O), In at 2.32 Å (5 O), In at 2.34 Å (5 O)", "C_Q_MHz": {"r²SCAN": 0.233, "LAK": 0.232, "HSE06": 0.234}, "η": {"r²SCAN": 0.07, "LAK": 0.07, "HSE06": 0.06}}, {"nucleus": "¹⁷O of atom 143", "is": "a hydroxyl's O", "neighbours_(and_how_many_O_each_metal_has)": "Ga at 1.98 Å (5 O), In at 2.32 Å (5 O), In at 2.34 Å (5 O); H at 0.986 Å", "from_the_defect_Å": 0.99, "in_the_perfect_film": "Ga at 1.81 Å (4 O), In at 2.11 Å (5 O), In at 2.13 Å (5 O)", "moved_from_there_Å": 0.39, "in_the_perfect_film_in_r²SCAN": {"C_Q_MHz": 5.01, "η": 0.45}, "C_Q_MHz": {"r²SCAN": -4.86, "LAK": -5.13, "HSE06": -4.84}, "η": {"r²SCAN": 0.58, "LAK": 0.48, "HSE06": 0.61}}, {"nucleus": "¹¹⁵In of atom 7", "is": "the most changed metal within 4 Å", "neighbours": "O at 2.08, 2.11, 2.11, 2.14 and 2.34 Å; nearest metal In at 3.30 Å", "from_the_defect_Å": 2.76, "in_the_perfect_film": "O at 2.09, 2.12, 2.13, 2.13 and 2.20 Å; nearest metal In at 3.22 Å", "moved_from_there_Å": 0.04, "in_the_perfect_film_in_r²SCAN": {"C_Q_MHz": 158, "η": 0.83}, "C_Q_MHz": {"r²SCAN": 208, "LAK": 203, "HSE06": 219}, "η": {"r²SCAN": 0.09, "LAK": 0.11, "HSE06": 0.1}}], "other_atoms_within_4_Å": {"columns": "the atom (and its neighbours), its distance from the defect in Å, C_Q in MHz in the perfect film in r²SCAN, the same here in r²SCAN, LAK and HSE06, and η here in r²SCAN", "rows": ["O 170 (InGaZn) 1.89 4.02 2.96 2.80 3.06 0.74", "Ga 52 (5 O, was 4 O) 2.38 -18.6 -15.4 -15.7 -16.0 0.75", "O 122 (InGaZn) 2.60 5.73 5.72 5.28 5.96 0.60", "In 20 (5 O) 2.65 159 235 234 247 0.83", "O 128 (In2Ga) 2.81 4.99 5.02 4.60 5.29 0.87", "O 104 (In3) 2.86 4.42 4.82 4.43 5.09 0.10", "O 87 (InGa2) 2.89 4.89 4.37 4.11 4.54 0.56", "Ga 53 (4 O) 2.91 14.8 14.2 14.0 14.6 0.72", "O 140 (In2Ga) 2.94 5.22 5.12 4.78 5.34 0.63", "Zn 59 (4 O) 2.95 -25.6 -25.0 -25.4 -26.2 0.67", "O 123 (InGa2) 3.35 6.10 6.11 5.69 6.35 0.54", "In 15 (5 O) 3.48 258 255 252 267 0.41", "O 136 (In3Ga) 3.57 3.71 3.94 3.79 4.02 0.20", "Ga 38 (4 O) 3.61 -21.2 -18.9 -18.9 -19.6 0.52", "O 151 (In2Ga) 3.70 5.05 5.14 4.74 5.40 0.52", "O 145 (In2Zn2) 3.81 -2.63 -2.57 -2.46 -2.66 0.67", "Ga 40 (4 O) 3.82 8.1 8.1 8.2 8.4 0.73", "O 155 (In3) 3.89 4.13 4.79 4.36 5.15 0.45"]}, "run_times": ["r²SCAN ground state, with core levels and field gradients, in VASP, 2 runs (171 to 172 atoms): 537 to 950 s each on 16 vCPUs (AMD EPYC, Intel Xeon).", "LAK ground state, with core levels and field gradients, in VASP (172 atoms): 1,170 s on 16 vCPUs (AMD EPYC).", "HSE06 ground state, with core levels and field gradients, in VASP (172 atoms): 4,115 s on 16 vCPUs (Intel Xeon)."]}